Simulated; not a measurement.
{"formula": "LaSbO4", "space_group": "C2/c", "property": "spin–orbit splittings at the band edges", "method": {"name": "r²SCAN with spin–orbit coupling", "program": "dft", "known_error": "In our tests on 11 semiconductors with no atom heavier than tellurium, r²SCAN's split-off energies were typically 5% under the measured ones (in Carrier and Wei, arXiv:cond-mat/0403409), while its gaps are usually too narrow, and its spin splittings have had only one test against measurement (Sakano et al., arXiv:1205.3005)."}, "notes": ["The bands, and so the gap, were made self-consistent with spin–orbit coupling, with no atom moved.", "The crystal has an inversion, which with time reversal keeps every level twofold, so no band's spins are split.", "Coordinates of k are in the reciprocal axes of the conventional cell.", "The remaining notes are on the crystal's structure and ground state.", "The gap in r²SCAN is typically 20 to 30% too narrow, by our tests."], "caution": "The crystal's structure or ground state is in some doubt; see the notes after the results.", "structure": {"cell": {"a": 7.2, "b": 11.349, "c": 5.107, "beta": 126.56}, "sites": [["La", "4e", 0, 0.1436, 0.25], ["Sb", "4e", 0, 0.587, 0.25], ["O", "8f", 0.1506, 0.2959, 0.664], ["O", "8f", 0.2143, 0.4666, 0.2128]], "relaxed_in": "r²SCAN", "starting_structure": "a calculated one from the Alexandria database"}, "values": {"r²SCAN_gap_without_the_coupling_eV": 3.11, "r²SCAN_gap_with_the_coupling_eV": 3.11, "valence_top_at": "near k = (0, 0.33, 0)", "conduction_bottom_at": "Γ", "valence_spin_splitting_meV": 0, "valence_spin_splitting_coefficient_α_eV_Å": 0, "conduction_spin_splitting_meV": 0, "conduction_spin_splitting_coefficient_α_eV_Å": 0}, "ground_state": {"method": "r²SCAN", "program": "dft", "energy_above_hull_meV_per_atom": 43, "magnetic_order": "none"}, "notes_on_the_results": {"notes": ["Without the coupling, neither edge is a threefold level that lies clear of the other bands, so no split-off energy is given.", "The remaining notes are on the crystal's structure and ground state.", "The crystal lies 43 meV per atom above another structure of this formula, one from the Materials Project in space group P2_1/c."]}, "run_times": {"this_property": ["r²SCAN+SOC single point with band energies (12 atoms, 60 k-points, with a search for the band edges over many further k-points): 8 s on 16 vCPUs (AMD EPYC)."]}}